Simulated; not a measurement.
{"formula": "AgCO2N3", "space_group": "Pbcm", "property": "spin–orbit splittings at the band edges", "method": {"name": "r²SCAN with spin–orbit coupling", "program": "dft", "known_error": "In our tests on 11 semiconductors with no atom heavier than tellurium, r²SCAN's split-off energies were typically 5% under the measured ones (in Carrier and Wei, arXiv:cond-mat/0403409), while its gaps are usually too narrow, and its spin splittings have had only one test against measurement (Sakano et al., arXiv:1205.3005)."}, "notes": ["The bands, and so the gap, were made self-consistent with spin–orbit coupling, with no atom moved.", "The crystal has an inversion, which with time reversal keeps every level twofold, so no band's spins are split.", "Coordinates of k are in the reciprocal axes of the conventional cell.", "The remaining notes are on the crystal's structure and ground state.", "r²SCAN puts Cu's and Ag's filled d levels too high, so such a compound's gap is typically 0.6 to 1.1 eV too narrow, and can close."], "values": {"r²SCAN_gap_without_the_coupling_eV": 2.73, "r²SCAN_gap_with_the_coupling_eV": 2.71, "valence_top_at": "zone-boundary point k = (0.5, 0, 0)", "conduction_bottom_at": "Γ", "valence_spin_splitting_meV": 0, "valence_spin_splitting_coefficient_α_eV_Å": 0, "conduction_spin_splitting_meV": 0, "conduction_spin_splitting_coefficient_α_eV_Å": 0}, "structure": {"cell": {"a": 5.536, "b": 12.339, "c": 5.661}, "sites": [["Ag", "4d", 0.0217, 0.2125, 0.25], ["C", "4d", 0.1734, 0.47, 0.25], ["O", "4d", 0.3861, 0.0217, 0.25], ["O", "4d", 0.5184, 0.6929, 0.25], ["N", "4d", 0.1091, 0.3804, 0.25], ["N", "4d", 0.2229, 0.5736, 0.25], ["N", "4d", 0.4657, 0.596, 0.25]], "relaxed_in": "r²SCAN", "starting_structure": "a calculated one from the Materials Project"}, "ground_state": {"method": "r²SCAN", "program": "dft", "energy_above_hull_meV_per_atom": 770, "magnetic_order": "none"}, "notes_on_the_results": {"notes": ["Without the coupling, neither edge is a threefold level that lies clear of the other bands, so no split-off energy is given."]}, "run_times": {"this_property": ["r²SCAN+SOC single point with band energies (28 atoms, 24 k-points, with a search for the band edges over many further k-points): 23 s on 16 vCPUs (AMD EPYC)."]}}